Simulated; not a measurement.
{"formula": "Cu3TaTe3Se", "space_group": "R3m", "property": "refractive index and optical absorption", "method": {"name": "r²SCAN+rVV10 by independent particles, moved to HSE06's gap, without excitons, local fields, phonons or spin–orbit coupling", "program": "dft", "known_error": "In our tests on 54 crystals with direct gaps over 1.2 eV, it missed the refractive index measured below the gap by 3% on average, while Abbe numbers were about a quarter too high, and absorption near the edge was often only half the measured."}, "notes": ["If p, d or f levels of Te form a band edge, spin–orbit coupling mixes them, which can brighten a weak or forbidden transition, though not one that parity forbids.", "The onsets share the error of HSE06's gap. In our tests on nine compounds of Cu with an early transition metal, HSE06 was usually too wide, by 0.3 eV on average, and in two such oxides of Ag it was within 0.25.", "Coordinates of k are in the reciprocal axes of the conventional cell.", "The remaining notes are on the crystal's structure and ground state.", "r²SCAN+rVV10 puts Cu's and Ag's filled d levels too high, so such a compound's gap is typically 0.6 to 1.1 eV too narrow, and can close."], "structure": {"cell": {"a": 8.21, "c": 10.213}, "sites": [["Cu", "9b", 0.1645, 0.8355, 0], ["Ta", "3a", 0, 0, 0.1674], ["Te", "9b", 0.1757, 0.8243, 0.2537], ["Se", "3a", 0, 0, 0.9283]], "relaxed_in": "r²SCAN+rVV10", "starting_structure": "a guess, made by putting other elements into another crystal's structure, and relaxing or resizing it with learned potentials"}, "values": {"refractive_index_at_long_wavelengths": 2.94, "electronic_permittivity": 8.66, "refractive_index_at_589_nm": 3.42, "refractive_index_at_589_nm_by_polarisation": {"across c": 3.46, "along c": 3.33}, "birefringence_at_long_wavelengths": 0.088, "birefringence_at_589_nm": 0.132, "abbe_number": null, "onset_of_direct_absorption_at_1_per_μm_eV": 2.41, "onset_above_band_gap_eV": 0.72, "onset_of_direct_absorption_at_10_per_μm_eV": 2.68, "direct_absorption_at_589_nm_per_μm": 0, "efficiency_of_an_ideal_solar_cell_0.5_μm_thick_by_direct_absorption_percent": 9.3}, "ground_state": {"method": "r²SCAN+rVV10", "program": "dft", "energy_above_hull_meV_per_atom": 2, "magnetic_order": "none"}, "notes_on_the_results": {"notes": ["Every transition is moved up by 0.60 eV, which makes the least direct gap 2.38 eV, as in HSE06. The band gap in HSE06 is 1.69 eV, and without phonons nothing is absorbed between the two.", "The transition across r²SCAN+rVV10's least direct gap, at the zone-boundary point k = (0.5, 0, 0.5), is weak: its Kane energy 2|p|²/m is 0.04 eV, as a mean over polarisations (0.01 across c and 0.09 along c). The first transition at that point whose mean Kane energy is 1 eV or more lies 1.06 eV higher.", "The polarisations' onsets lie close together: their spread, from where one reaches 1 per μm to where all do, is 0.07 eV.", "Up to 9 eV, the mean ε₂, smoothed, has peaks of 13 at 3.2 eV, 12 at 4.1 eV, 8.4 at 5.8 eV and 8.0 at 7.5 eV.", "The mean index rises by 0.6997 from 656 to 486 nm, for an Abbe number of 3.5, which doesn't count, since the crystal absorbs at or near those wavelengths.", "Sunlight (AM1.5G) offers 22.8 mA/cm² above the band gap of 1.69 eV, of which a film 500 nm thick on a mirror, with no reflection at its front, absorbs 7.4 by direct transitions. With only the radiative loss of a perfect absorber with that gap, a film's efficiency would be 9.3%. With so indirect a gap a real film also absorbs with a phonon's help, as silicon does, and could be far more efficient.", "Spin–orbit coupling, which is left out, narrows the band gap by 0.08 eV, but hardly changes the least direct one."]}, "run_times": {"this_property": ["HSE06 single point with band energies (8 atoms, 108 k-points, bands at 3 k-points): 84 s on 16 vCPUs (AMD EPYC).", "r²SCAN+rVV10 single point with independent-particle optics, 2 runs (8 atoms, 108 k-points): 27 s (1 k-point for the optics, 20 empty bands) and 15 min (42 empty bands) on 4 vCPUs (AMD EPYC).", "Together these used 86 vCPU-minutes."]}}